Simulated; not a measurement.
{"material": "LaNiSi", "space_group": "I4_1md (109)", "method": "Plane-wave PAW DFT in our DFT code, on a perfect, fully ordered crystal, which may really be disordered, or stable only at another pressure or temperature. The main method, r²SCAN, relaxed it at 0 K within its space group, and searched its primitive cell for a lower electronic or magnetic state. Its Fermi surface is in r²SCAN, PBEsol, LAK (the meta-GGA of Lebeda, Aschebrock and Kümmel), HSE06 and r²SCAN with spin–orbit coupling, all from that structure and any moments, with no further search. Spin–orbit coupling is left out unless it's named. The interpolated bands were cut into sheets at a row of energies, for a thermal mean at 295 K, and Chambers's formula was summed over the electrons' semiclassical orbits on them, without magnetic breakdown. Except in any section on phonons, the scattering isn't calculated. Every state is assumed to have either the same mean free path λ or the same relaxation time, whose size then cancels from the weak-field Hall coefficient.", "definitions": "The Hall tensor R is that of E = (R B) × J, and is negative for electrons. Its mean is a third of its trace. The Hall density is 1/|eR|, from that mean, and counts the carriers only for a single round pocket. ρλ is the resistivity times an equal path, and its mean is that of the mean conductivity. The Hall mobility is the size of the mean R over the mean resistivity, so in an anisotropic metal it mixes directions. It's left out where the anisotropy is extreme, or puts it above the mobility for every choice of axes. The ballistic conductance is per area of the named plane. x lies along a, y in the plane of a and b, and z at right angles to both.", "tests": "Our tests, as shares of a Hall tensor's largest component (or of 0.5e-10 m³/C, if that is more), for assumed scattering: in the main method, finer meshes and sheets moved about 4,000 metals' tensors at 0 K by a median 0.3%, about one in 100 by over 10%, and the worst by 56%. Our own sum over the triangles stands in for the orbits where the usual sheets failed, where ρλ differs over tenfold between directions, or where the tensors at 0 and 295 K lie very far apart. In PBEsol, VASP with BoltzTraP2 repeated 131 cells of up to 8 atoms within a median 2.5% for equal paths and 5% for equal times, though a tenth were over about 20% off, and the worst 73%. The finer settings moved the mean transverse magnetoresistance at 100 T nm by a median 0.3% of itself and up to 20%, where it's over 0.001%. HSE06's k-mesh is twice as coarse as the others', and neither it nor the phonons' meshes were tested.", "lab_check": "Our Hall coefficients missed their lab check, which was fixed beforehand for equal paths. In 15 nonmagnetic compounds at room temperature, two of them silicides and none an aluminide, the main method's differed from the measured ones by a median 59%, with one sign wrong, and 5 of 14 elements' signs were wrong too. For equal times the compounds' differed by 57%, with no sign wrong. With the phonons' own scattering they differed by 39%, with no sign wrong, in the 14 that gave a value. Most of the measurements are of films or were read off figures, and three doubtful ones were left out. Other studies of three of our worst misses, which we looked for only afterwards, differ from those used by up to tenfold and lie nearer to ours, so these figures may overstate our errors up to twofold.", "doubts": ["Some of these results are doubtful; see the notes after them."], "with_the_phonons'_scattering": "Its phonons weren't calculated, so its stability is unchecked too.", "Hall_coefficient_at_295_K_for_assumed_scattering_1e-10_m3_C": {"r²SCAN": {"equal_mean_free_paths": {"field along a": 2.92, "field along c": -1.15, "mean": 1.56}, "equal_relaxation_times": {"field along a": 4.93, "field along c": 0.055, "mean": 3.31}}, "PBEsol": {"equal_mean_free_paths": {"field along a": 2.89, "field along c": -0.493, "mean": 1.76}, "equal_relaxation_times": {"field along a": 4.72, "field along c": -0.058, "mean": 3.13}}, "LAK": {"equal_mean_free_paths": {"field along a": 3.11, "field along c": -0.55, "mean": 1.89}, "equal_relaxation_times": {"field along a": 4.97, "field along c": 0.324, "mean": 3.42}}, "HSE06": {"equal_mean_free_paths": {"field along a": 2.95, "field along c": 0.702, "mean": 2.2}, "equal_relaxation_times": {"field along a": 4.9, "field along c": 0.784, "mean": 3.53}}, "r²SCAN with spin–orbit coupling": {"equal_mean_free_paths": {"field along a": 3.46, "field along c": -1.08, "mean": 1.95}, "equal_relaxation_times": {"field along a": 5.14, "field along c": -0.186, "mean": 3.37}}}, "its_mean_for_equal_paths": {"sign": "All 5 methods with a value have it positive, though they share that assumption.", "range_across_methods_1e-10_m3_C": 0.64, "as_percent_of_their_mean_size": 34.0}, "from_that_mean": {"r²SCAN": {"sign": "as of holes", "Hall_density_1e22_per_cm3": 4.0, "Hall_density_per_atom": 0.817, "Hall_mobility_for_each_nm_of_path_cm2_V_s": 0.759}, "PBEsol": {"sign": "as of holes", "Hall_density_1e22_per_cm3": 3.54, "Hall_density_per_atom": 0.724, "Hall_mobility_for_each_nm_of_path_cm2_V_s": 0.834}, "LAK": {"sign": "as of holes", "Hall_density_1e22_per_cm3": 3.31, "Hall_density_per_atom": 0.676, "Hall_mobility_for_each_nm_of_path_cm2_V_s": 0.926}, "HSE06": {"sign": "as of holes", "Hall_density_1e22_per_cm3": 2.84, "Hall_density_per_atom": 0.579, "Hall_mobility_for_each_nm_of_path_cm2_V_s": 1.08}, "r²SCAN with spin–orbit coupling": {"sign": "as of holes", "Hall_density_1e22_per_cm3": 3.2, "Hall_density_per_atom": 0.655, "Hall_mobility_for_each_nm_of_path_cm2_V_s": 0.942}}, "by_band_in_r²SCAN_for_equal_paths": {"about": "The bands near the Fermi level, upwards in energy, but for those with next to no part. Two that a screw axis sticks together on a face of the zone count as one.", "bands": [{"percent_of_the_conductivity": 5.3, "part_of_the_mean_Hall_coefficient_1e-10_m3_C": 1.01}, {"percent_of_the_conductivity": 53.4, "part_of_the_mean_Hall_coefficient_1e-10_m3_C": 1.98}, {"percent_of_the_conductivity": 41.4, "part_of_the_mean_Hall_coefficient_1e-10_m3_C": -1.43}]}, "magnetoresistance": {"about": "The rise of the resistivity in a field, in % and to no finer than 0.001, for equal paths. It depends only on the field times the path. A mean is over fields and currents along x, y and z. These values have no lab check.", "transverse_mean": {"r²SCAN": {"100 T nm": 1.2, "1000 T nm": 34.0}, "PBEsol": {"100 T nm": 1.1, "1000 T nm": 34.0}, "LAK": {"100 T nm": 1.3, "1000 T nm": 34.0}, "HSE06": {"100 T nm": 1.1, "1000 T nm": 30.0}, "r²SCAN with spin–orbit coupling": {"100 T nm": 1.2, "1000 T nm": 34.0}}, "longitudinal_mean": {"r²SCAN": {"100 T nm": 0.41, "1000 T nm": 9.1}, "PBEsol": {"100 T nm": 0.34, "1000 T nm": 8.1}, "LAK": {"100 T nm": 0.43, "1000 T nm": 9.3}, "HSE06": {"100 T nm": 0.39, "1000 T nm": 9.3}, "r²SCAN with spin–orbit coupling": {"100 T nm": 0.4, "1000 T nm": 8.6}}, "in_r²SCAN_at_100_T_nm": {"field along x": {"current along x": 0.32, "current along y": 0.56, "current along z": 1.9}, "field along y": {"current along x": 0.56, "current along y": 0.32, "current along z": 1.9}, "field along z": {"current along x": 1.1, "current along y": 1.1, "current along z": 0.59}}}, "Fermi_surface": {"r²SCAN": {"rho_lambda_1e-16_ohm_m2": {"along a": 17.3, "along c": 33.3, "mean": 20.6}, "mean_speed_1e5_m_s": 3.12, "ballistic_conductance_1e15_S_m2": {"(001)": 0.245, "(100)": 0.387, "(110)": 0.416, "(101)": 0.382, "(111)": 0.41}}, "PBEsol": {"rho_lambda_1e-16_ohm_m2": {"along a": 17.8, "along c": 33.8, "mean": 21.1}, "mean_speed_1e5_m_s": 2.97, "ballistic_conductance_1e15_S_m2": {"(001)": 0.243, "(100)": 0.377, "(110)": 0.403, "(101)": 0.373, "(111)": 0.397}}, "LAK": {"rho_lambda_1e-16_ohm_m2": {"along a": 17.3, "along c": 31.4, "mean": 20.4}, "mean_speed_1e5_m_s": 3.2, "ballistic_conductance_1e15_S_m2": {"(001)": 0.249, "(100)": 0.383, "(110)": 0.417, "(101)": 0.381, "(111)": 0.412}}, "HSE06": {"rho_lambda_1e-16_ohm_m2": {"along a": 17.3, "along c": 31.0, "mean": 20.3}, "mean_speed_1e5_m_s": 4.24, "ballistic_conductance_1e15_S_m2": {"(001)": 0.246, "(100)": 0.38, "(110)": 0.421, "(101)": 0.377, "(111)": 0.416}}, "r²SCAN with spin–orbit coupling": {"rho_lambda_1e-16_ohm_m2": {"along a": 17.4, "along c": 32.9, "mean": 20.7}, "mean_speed_1e5_m_s": 3.09, "ballistic_conductance_1e15_S_m2": {"(001)": 0.247, "(100)": 0.385, "(110)": 0.41, "(101)": 0.381, "(111)": 0.405}}}, "at_0_K": {"Hall_coefficient_1e-10_m3_C": {"r²SCAN": {"equal_mean_free_paths": {"field along a": -0.022, "field along c": -3.1, "mean": -1.05}, "equal_relaxation_times": {"field along a": 5.16, "field along c": 0.028, "mean": 3.45}}}, "largest_change_of_a_component_with_finer_meshes_and_sheets_in_r²SCAN": {"equal_mean_free_paths": {"1e-10_m3_C": 0.005, "percent_of_the_largest_component": 0.2}, "equal_relaxation_times": {"1e-10_m3_C": 0.008, "percent_of_the_largest_component": 0.1}}}, "copper_calculated_likewise": {"Hall_coefficient_at_295_K_1e-10_m3_C": {"with_the_phonons'_scattering": {"r²SCAN": -0.399, "PBEsol": -0.389, "RPBE": -0.477}, "equal_mean_free_paths": {"r²SCAN": -0.357, "PBEsol": -0.358, "LAK": -0.35, "HSE06": -0.375}, "equal_relaxation_times": {"r²SCAN": -0.452, "PBEsol": -0.453, "LAK": -0.444, "HSE06": -0.472}}, "transverse_magnetoresistance_at_100_T_nm_percent": {"r²SCAN": 0.027, "PBEsol": 0.027, "LAK": 0.027, "HSE06": 0.028}}, "structure_in_r²SCAN": {"conventional_cell": {"lengths_A": [4.1927, 4.1927, 13.9479], "angles_deg": [90.0, 90.0, 90.0]}, "primitive_vectors_A": [[-2.0963, 2.0963, 6.974], [2.0963, -2.0963, 6.974], [2.0963, 2.0963, -6.974]], "fractional_sites": [["La", 0.9998, 0.9998, 0.0], ["La", 0.7498, 0.2498, 0.5], ["Ni", 0.4099, 0.4099, 0.0], ["Ni", 0.1599, 0.6599, 0.5], ["Si", 0.5794, 0.5794, 0.0], ["Si", 0.3294, 0.8294, 0.5]]}, "notes_on_the_results": {"doubts": ["In HSE06 the program warned of a possible lower state, with a gap or unpaired spins, though true metals can get that warning too. None was searched for.", "For a field along at least one axis, the Hall coefficient's sign depends on the scattering."]}, "run_times": ["r²SCAN relaxation of the crystal, with a search for lower electronic states, in our DFT code (6 atoms): 1,027 s on 32 vCPUs (Intel Xeon).", "r²SCAN Fermi sheets at 295 K, with their orbits in a magnetic field, in our DFT code (6 atoms): 273 s on 16 vCPUs (Intel Xeon).", "r²SCAN Fermi sheets at 0 K, with their orbits in a magnetic field, in our DFT code, 2 runs (6 atoms): 95 to 142 s each on 16 vCPUs (AMD EPYC, Intel Xeon).", "PBEsol Fermi sheets at 295 K, with their orbits in a magnetic field, in our DFT code (6 atoms): 64 s on 16 vCPUs (AMD EPYC).", "LAK Fermi sheets at 295 K, with their orbits in a magnetic field, in our DFT code (6 atoms): 149 s on 16 vCPUs (AMD EPYC).", "HSE06 Fermi sheets at 295 K, with their orbits in a magnetic field, in our DFT code (6 atoms): 456 s on 16 vCPUs (Intel Xeon).", "r²SCAN with spin–orbit coupling Fermi sheets at 295 K, with their orbits in a magnetic field, in our DFT code (6 atoms): 306 s on 16 vCPUs (Intel Xeon)."]}